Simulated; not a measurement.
{"formula": "Cs2AgBi", "space_group": "Cmcm", "property": "refractive index and optical absorption", "method": {"name": "r²SCAN with spin–orbit coupling, by independent particles, with the shift that would give HSE06's gap without the coupling, and without excitons, local fields or phonons", "program": "dft", "known_error": "In our tests it missed 15 measured gaps of compounds of Tl, Pb or Bi by 0.4 eV on average, mostly too low, and eight refractive indices were 4% too high."}, "notes": ["Each transition is smeared by 0.1 eV, which limits how well an onset is placed.", "The remaining notes are on the crystal's structure and ground state.", "The gap in r²SCAN+rVV10 is typically 20 to 30% too narrow, by our tests.", "With spin–orbit coupling a gap in r²SCAN+rVV10 is usually too narrow, so it needn't be nearer the real one than the gap without."], "caution": "Some of these results are doubtful; see the notes after them.", "values": {"refractive_index_at_long_wavelengths": 2.78, "electronic_permittivity": 7.75, "refractive_index_at_589_nm": 3.73, "refractive_index_at_589_nm_by_polarisation": {"along a": 2.9, "along b": 4.32, "along c": 3.83}, "birefringence_at_long_wavelengths": 0.479, "birefringence_at_589_nm": 1.426, "abbe_number": null, "onset_of_direct_absorption_at_1_per_μm_eV": 1.62, "onset_above_band_gap_eV": 0.38, "onset_of_direct_absorption_at_10_per_μm_eV": 1.8, "direct_absorption_at_589_nm_per_μm": 26, "efficiency_of_an_ideal_solar_cell_0.5_μm_thick_by_direct_absorption_percent": 22.4}, "structure": {"cell": {"a": 11.68, "b": 8.486, "c": 6.868}, "sites": [["Cs", "8g", 0.1688, 0.3394, 0.25], ["Ag", "4a", 0, 0, 0], ["Bi", "4c", 0, 0.7447, 0.25]], "relaxed_in": "r²SCAN+rVV10", "starting_structure": "a calculated one, made by putting other elements into a structure from the Materials Project or the Crystallography Open Database and relaxing it with the learned potential PET-OMat"}, "ground_state": {"method": "r²SCAN+rVV10", "program": "dft", "energy_above_hull_meV_per_atom": 0, "magnetic_order": "none"}, "notes_on_the_results": {"notes": ["Every transition is moved up by 0.17 eV, which without the coupling would make the least direct gap 1.46 eV, as in HSE06. The coupling narrows r²SCAN's least direct gap by 0.03 eV, to 1.26 eV, which the shift makes 1.43 eV. It narrows r²SCAN's band gap by 0.22 eV, and the same change turns the 1.46 eV in HSE06 into 1.24 eV.", "The absorption at 589 nm is rough: near that height above the edge, a sum on this k-mesh without the coupling is up to 60% off the converged absorption. The absorption that is given below without the coupling is the converged one.", "The polarisations' onsets lie close together: their spread, from where one reaches 1 per μm to where all do, is 0.03 eV.", "Up to 8 eV, the mean ε₂, smoothed by 0.1 eV, has peaks of 11 at 2.3 eV and 7.2 at 4.1 eV.", "Light of 589 nm lies above the direct gap, so the index there is the real part of a complex one, which we haven't tested and which can change fast with the wavelength. The mean index doesn't rise from 656 nm to 486, where it is 3.84 and 2.89, so it has no Abbe number.", "Sunlight (AM1.5G) offers 38.0 mA/cm² above the band gap of 1.24 eV, of which a film 500 nm thick on a mirror, with no reflection at its front, absorbs 26.0 by direct transitions. With only the radiative loss of a perfect absorber with that gap, a film's efficiency would be 22.4%.", "Without the coupling, by the same functional and shift, absorption would reach 1 per μm at 1.80 eV, which is 0.34 eV above its band gap of 1.46 eV; the spread between polarisations would be 0.27 eV; at 589 nm the absorption would be 14 per μm and the index 3.99; a film's efficiency would be 22.2%."]}, "run_times": {"this_property": ["r²SCAN single point, 2 runs (8 atoms): 6 s (36 k-points) and 12 s (128 k-points) on 4 vCPUs (AMD EPYC).", "r²SCAN single point with band energies, 2 runs (8 atoms, 36 k-points): 6 s (bands at 5 k-points) and 14 s (bands at 58 k-points) on 4 vCPUs (AMD EPYC).", "HSE06 single point with band energies (8 atoms, 60 k-points, bands at 6 k-points): 83 s on 16 vCPUs (Intel Xeon).", "r²SCAN+SOC single point with band energies (8 atoms, 36 k-points, with a search for the band edges over many further k-points): 11 s on 16 vCPUs (AMD EPYC).", "r²SCAN+SOC single point with independent-particle optics (8 atoms, 105 k-points, 2,835-point k-mesh for the optics, 218 bands): 10 min on 16 vCPUs (AMD EPYC).", "r²SCAN single point with independent-particle optics (8 atoms, 105 k-points, 2,835-point k-mesh for the optics, 109 bands): 93 s on 16 vCPUs (AMD EPYC).", "r²SCAN single point with independent-particle optics (8 atoms, 48 k-points, 24-point k-mesh for the optics, 109 bands, k·p interpolation between the k-points): 44 s on 4 vCPUs (AMD EPYC).", "Together these used 3.7 vCPU-hours."]}}